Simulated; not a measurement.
{"formula": "ScPtIn5", "space_group": "P4/mmm", "property": "Bader charges", "method": {"name": "r²SCAN, with Bader's analysis of the density", "program": "our DFT code", "known_error": "In our tests on over 100 crystals, our DFT code's and VASP's mean charges of an element differed by 0.01 e in the median, and by about 0.3 e at most, in perchlorates, where our DFT code's match a calculation with all the electrons."}, "notes": ["Sites are numbered by element in the order of the structure's list, and are given only where an element's atoms differ by 0.05 e or more.", "A Bader charge is not an oxidation state: in a salt it's usually smaller, and in an alloy it also counts how the atoms share the space.", "Our own script averages the atoms' charges, and gives any maximum of the density on a bond between two like atoms of a non-metal or metalloid to those atoms.", "Electrons between the atoms, as in an electride, count as an atom's unless the density has a maximum there.", "The values leave out spin–orbit coupling."], "values": {"mean_charges_e": {"Sc": 1.39, "Pt": -1.32, "In": -0.02}, "charges_of_unlike_sites_e": {"In1": -0.41, "In2": 0.08}, "mean_basin_volumes_Å3": {"Sc": 13.2, "Pt": 24.7, "In": 23.7}}, "structure": {"cell": {"a": 4.633, "c": 7.291}, "sites": [["Sc", "1a", 0, 0, 0], ["Pt", "1b", 0, 0, 0.5], ["In", "1c", 0.5, 0.5, 0], ["In", "4i", 0, 0.5, 0.2901]], "relaxed_in": "r²SCAN", "starting_structure": "a calculated one from the Alexandria database"}, "ground_state": {"method": "r²SCAN", "program": "our DFT code", "energy_above_hull_meV_per_atom": 29, "magnetic_order": "none"}, "run_times": {"this_property": ["Our DFT code, r²SCAN single point with Bader charges (7 atoms, 576 k-points): 20 s on 4 vCPUs (AMD EPYC)."]}}